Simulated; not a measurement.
{"formula": "BiMoO4Cl", "space_group": "C2/m", "property": "spin–orbit splittings at the band edges", "method": {"name": "r²SCAN with spin–orbit coupling", "program": "dft", "known_error": "In our tests on 11 semiconductors with no atom heavier than tellurium, r²SCAN's split-off energies were typically 5% under the measured ones (in Carrier and Wei, arXiv:cond-mat/0403409), while its gaps are usually too narrow, and its spin splittings have had only one test against measurement (Sakano et al., arXiv:1205.3005)."}, "notes": ["The bands, and so the gap, were made self-consistent with spin–orbit coupling, with no atom moved.", "The crystal has an inversion, which with time reversal keeps every level twofold, so no band's spins are split.", "Coordinates of k are in the reciprocal axes of the conventional cell.", "The remaining notes are on the crystal's structure and ground state.", "With spin–orbit coupling a gap in r²SCAN is usually too narrow, so it needn't be nearer the real one than the gap without."], "structure": {"cell": {"a": 10.488, "b": 7.433, "c": 7.096, "beta": 107.79}, "sites": [["Bi", "4i", 0.2163, 0, 0.1395], ["Mo", "4i", 0.3632, 0, 0.7303], ["O", "4i", 0.3026, 0, 0.469], ["O", "4i", 0.4624, 0, 0.1952], ["O", "8j", 0.1988, 0.3104, 0.1722], ["Cl", "4i", 0.0049, 0, 0.7581]], "relaxed_in": "r²SCAN", "starting_structure": "a calculated one from the Alexandria database"}, "values": {"r²SCAN_gap_without_the_coupling_eV": 3.58, "r²SCAN_gap_with_the_coupling_eV": 3.13, "valence_top_at": "Γ", "conduction_bottom_at": "zone-boundary point k = (1, 0, 0)", "valence_spin_splitting_meV": 0, "valence_spin_splitting_coefficient_α_eV_Å": 0, "conduction_spin_splitting_meV": 0, "conduction_spin_splitting_coefficient_α_eV_Å": 0}, "ground_state": {"method": "r²SCAN", "program": "dft", "energy_above_hull_meV_per_atom": 8, "magnetic_order": "none"}, "notes_on_the_results": {"notes": ["Without the coupling, the conduction edge at the zone-boundary point k = (1, 0, 0) has three levels within 794 meV. With it, the second pair of levels there lies 778 meV higher than the first, and the third 1.04 eV higher. The closest fit to one threefold level has a split-off energy of 568 meV. That doesn't count as a value, since levels so far apart may be unrelated, and fit by chance.", "Without the coupling, the valence edge isn't a threefold level that lies clear of the other bands, so it gets no split-off energy.", "The remaining notes are on the crystal's structure and ground state.", "Without spin–orbit coupling, a wide gap in r²SCAN of an oxide of Bi is typically within about 10% of the measured edge of absorption."]}, "run_times": {"this_property": ["r²SCAN+SOC single point with band energies (14 atoms, 45 k-points, with a search for the band edges over many further k-points): 11 s on 16 vCPUs (AMD EPYC)."]}}